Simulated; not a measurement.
{"formula": "TlHCl4", "space_group": "C2/c", "property": "refractive index and optical absorption", "method": {"name": "r²SCAN+rVV10 by independent particles, moved to HSE06's gap, without excitons, local fields, phonons or spin–orbit coupling", "program": "dft", "known_error": "In our tests on 54 crystals with direct gaps over 1.2 eV, it missed the refractive index measured below the gap by 3% on average, while Abbe numbers were about a quarter too high, and absorption near the edge was often only half the measured."}, "notes": ["Local fields would lower the index and the absorption most for light polarised perpendicular to its layers. In our tests on four layered semiconductors, that index less the one within the layers was 0.2 to 0.6 too high, so a large birefringence may be half the real one, and a small one many times too small or of the wrong sign. If p, d or f levels of Tl form a band edge, spin–orbit coupling mixes them, which can brighten a weak or forbidden transition, though not one that parity forbids, and can shrink the spread between polarisations.", "The onsets share the error of HSE06's gap. In our tests on 150 semiconductors to which it gave 1 to 4 eV, HSE06 missed the measured gap by 0.3 eV on average, and was up to about 1 eV too narrow in ionic ones.", "The remaining notes are on the crystal's structure and ground state.", "The gap of a halide in r²SCAN+rVV10 is typically 25 to 35% too narrow, by our tests."], "values": {"refractive_index_at_long_wavelengths": 1.83, "electronic_permittivity": 3.35, "refractive_index_at_589_nm": 1.89, "refractive_index_at_589_nm_by_polarisation": {"along b": 1.83, "at 39° from c": 1.84, "at 44° from a": 2.0}, "birefringence_at_long_wavelengths": 0.157, "birefringence_at_589_nm": 0.173, "abbe_number": 17, "onset_of_direct_absorption_at_1_per_μm_eV": 3.62, "onset_above_band_gap_eV": 0.18, "onset_of_direct_absorption_at_10_per_μm_eV": 3.9, "direct_absorption_at_589_nm_per_μm": 0, "efficiency_of_an_ideal_solar_cell_0.5_μm_thick_by_direct_absorption_percent": 0.8}, "structure": {"cell": {"a": 5.78, "b": 17.74, "c": 6.568, "beta": 94.7}, "sites": [["Tl", "4e", 0, 0.0557, 0.25], ["H", "4e", 0, 0.6532, 0.25], ["Cl", "8f", 0.2297, 0.3424, 0.8912], ["Cl", "8f", 0.2474, 0.0528, 0.593]], "relaxed_in": "r²SCAN+rVV10", "starting_structure": "a calculated one from the Alexandria database"}, "ground_state": {"method": "r²SCAN+rVV10", "program": "dft", "energy_above_hull_meV_per_atom": 54, "magnetic_order": "none"}, "notes_on_the_results": {"notes": ["Every transition is moved up by 0.81 eV, which makes the least direct gap 3.56 eV, as in HSE06. The band gap in HSE06 is 3.43 eV, and without phonons nothing is absorbed between the two.", "The transition across r²SCAN+rVV10's least direct gap, at Γ, is weak: its Kane energy 2|p|²/m is 0.65 eV, as a mean over polarisations. That is summed over the 2 transitions within about 0.03 eV of the lowest. The first transition at that point whose mean Kane energy is 1 eV or more lies 0.35 eV higher.", "Some polarisation reaches 1 per μm at 3.58 eV, and at 3.82 eV all of them do, a spread of 0.24 eV. The first polarisation lies at 5° from a and the last along c, 81° apart.", "Up to 11 eV, the mean ε₂, smoothed by 0.1 eV, has peaks of 2.3 at 4.2 eV, 3.4 at 5.4 eV, 3.5 at 6.4 eV and 5.7 at 8.7 eV."]}, "run_times": {"this_property": ["HSE06 single point with band energies (12 atoms, 36 k-points, bands at 7 k-points): 34 s on 16 vCPUs (Intel Xeon).", "r²SCAN+rVV10 single point with independent-particle optics (12 atoms, 60 k-points, 102 bands, k·p interpolation between the k-points): 61 s on 4 vCPUs (Intel Xeon).", "r²SCAN+rVV10 single point with independent-particle optics (12 atoms, 60 k-points, 1 k-point for the optics, 26 empty bands): 45 s on 4 vCPUs (Intel Xeon).", "Together these used 16 vCPU-minutes."]}}